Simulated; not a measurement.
{"material": "amorphous Sr₀.₇Al₀.₃O₁.₁₅ on GaN", "family": "amorphous insulators on GaN and silicon carbide", "design": {"channel": "GaN", "host": "Sr", "guest": "Al", "share": 0.3, "nitrogen": 0}, "what": "one periodic stack of amorphous Sr₀.₇Al₀.₃O₁.₁₅ and GaN(0001), with two interfaces", "formula": "Al16Ga120Sr37H18N120O70", "method": "Quenched from the melt with the learned potential PET-MAD, and partly relaxed in r²SCAN with the channel's inner planes held. The barriers use this stack's line-up, HSE06 edges for the channel, and dielectric-dependent PBE0 edges for the vibrating glass. The channel is two mirrored halves, whose backs are capped with hydrogen and face each other across a gap.", "check_against_measurements": {"summary": "Barriers for holes were compared with 18 photoemission values from three groups, mostly of simple oxides on GaN. A change of insulator within one group's values was 0.63 eV off, against 1.03 eV for predicting no change, but among the metal oxides alone it was hardly better than predicting no change. Barriers for electrons failed the same check (1.6 eV off, no better than no change), and oxynitrides, the interface's own dipole and the other properties are unchecked.", "properties": {"barrier for holes": {"bar": "missed, with an error in a change of 0.63 eV, where 0.5 was allowed and predicting no change gives 1.03", "least_change_taken_as_resolved": "0.65 eV"}}, "failed": {"barrier for electrons": "an error in a change of 1.63 eV, against a bar of 0.50 and 1.60 for predicting no change"}}, "known_limit": "Against 12 measured cases on GaN and SiC, ten of this method's conduction edges were within about 0.8 eV, as often high as low. MgO's was about 3 eV too low, and that of an oxide of Al and Ti 1.5 eV too high. So a change in the barrier for electrons between insulators was no better than predicting none.", "caveats": ["By our own rule, a cell is partly crystallised if its cations' strongest Bragg peak is over half a perfect crystal's. Glassy ones have 0.15 to 0.4 of it, and some lie between.", "The hybrid's gaps of these glasses can miss those of real films by about 2 eV either way. Silica's is 9.9 eV against a measured 8.9 (Afanas'ev and Stesmans, 2000), and MgO's barriers on GaN are 2.3 eV for holes and 0.1 for electrons, against a measured 1.2 and 2.8 (Supardan and colleagues, 2019)."], "quench_ps": 13.8, "partly_crystallised": false, "strongest_bragg_peak_of_the_cations": 0.228, "barriers_ev": {"electrons": 1.169, "holes": 0.959}, "r2scan_gap_at_one_k_point_ev": 1.797, "largest_force_left_ev_angstrom": 0.077, "structure_from_learned_potential": {"lattice_angstrom": [[9.567, 5.524, 0.0], [-9.567, 5.524, 0.0], [0.0, 0.0, 51.93]], "sites_fractional": [["Ga", 0.9999, 0.4994, 0.5421], ["Ga", 0.163, 0.8334, 0.5295], ["Ga", 0.0004, 0.0024, 0.5413], ["Ga", 0.1649, 0.3334, 0.5392], ["Ga", 0.337, 0.6645, 0.5418], ["Ga", 0.3303, 0.1669, 0.5406], ["Ga", 0.4961, 0.4952, 0.5414], ["Ga", 0.6685, 0.8341, 0.5414], ["Ga", 0.4979, 0.9973, 0.5408], ["Ga", 0.66, 0.3256, 0.5392], ["Ga", 0.8298, 0.6646, 0.5403], ["Ga", 0.8353, 0.1703, 0.5422], ["N", 0.1685, 0.6671, 0.5279], ["N", 0.3325, 0.0019, 0.5274], ["N", 0.1652, 0.1635, 0.5277], ["N", 0.3335, 0.5003, 0.5276], ["N", 0.5016, 0.8334, 0.5287], ["N", 0.4953, 0.3303, 0.5274], ["N", 0.6624, 0.6638, 0.5285], ["N", 0.8341, 0.0014, 0.5286], ["N", 0.6647, 0.1614, 0.5277], ["N", 0.8304, 0.4973, 0.5288], ["N", 0.9947, 0.8321, 0.5268], ["N", 0.9996, 0.3361, 0.5278], ["Ga", 0.1671, 0.6626, 0.4896], ["Ga", 0.3371, 0.004, 0.4892], ["Ga", 0.1664, 0.166, 0.4903], ["Ga", 0.3339, 0.5, 0.4905], ["Ga", 0.5006, 0.8333, 0.4909], ["Ga", 0.4996, 0.3338, 0.4902], ["Ga", 0.6651, 0.6661, 0.4908], ["Ga", 0.833, 0.0006, 0.4911], ["Ga", 0.6674, 0.166, 0.4905], ["Ga", 0.8333, 0.4995, 0.4909], ["Ga", 0.9957, 0.8334, 0.489], ["Ga", 0.9993, 0.3331, 0.4906], ["N", 0.0, 0.5, 0.478], ["N", 0.1667, 0.8333, 0.478], ["N", 0.0, 0.0, 0.478], ["N", 0.1667, 0.3333, 0.478], ["N", 0.3333, 0.6667, 0.478], ["N", 0.3333, 0.1667, 0.478], ["N", 0.5, 0.5, 0.478], ["N", 0.6667, 0.8333, 0.478], ["N", 0.5, 0.0, 0.478], ["N", 0.6667, 0.3333, 0.478], ["N", 0.8333, 0.6667, 0.478], ["N", 0.8333, 0.1667, 0.478], ["Ga", 0.0, 0.5, 0.4403], ["Ga", 0.1667, 0.8333, 0.4403], ["Ga", 0.0, 0.0, 0.4403], ["Ga", 0.1667, 0.3333, 0.4403], ["Ga", 0.3333, 0.6667, 0.4403], ["Ga", 0.3333, 0.1667, 0.4403], ["Ga", 0.5, 0.5, 0.4403], ["Ga", 0.6667, 0.8333, 0.4403], ["Ga", 0.5, 0.0, 0.4403], ["Ga", 0.6667, 0.3333, 0.4403], ["Ga", 0.8333, 0.6667, 0.4403], ["Ga", 0.8333, 0.1667, 0.4403], ["N", 0.1667, 0.6667, 0.4279], ["N", 0.3333, 1.0, 0.4279], ["N", 0.1667, 0.1667, 0.4279], ["N", 0.3333, 0.5, 0.4279], ["N", 0.5, 0.8333, 0.4279], ["N", 0.5, 0.3333, 0.4279], ["N", 0.6667, 0.6667, 0.4279], ["N", 0.8333, 1.0, 0.4279], ["N", 0.6667, 0.1667, 0.4279], ["N", 0.8333, 0.5, 0.4279], ["N", 0.0, 0.8333, 0.4279], ["N", 1.0, 0.3333, 0.4279], ["Ga", 0.1667, 0.6667, 0.3903], ["Ga", 0.3333, 1.0, 0.3903], ["Ga", 0.1667, 0.1667, 0.3903], ["Ga", 0.3333, 0.5, 0.3903], ["Ga", 0.5, 0.8333, 0.3903], ["Ga", 0.5, 0.3333, 0.3903], ["Ga", 0.6667, 0.6667, 0.3903], ["Ga", 0.8333, 1.0, 0.3903], ["Ga", 0.6667, 0.1667, 0.3903], ["Ga", 0.8333, 0.5, 0.3903], ["Ga", 0.0, 0.8333, 0.3903], ["Ga", 1.0, 0.3333, 0.3903], ["N", 0.0, 0.5, 0.3779], ["N", 0.1667, 0.8333, 0.3779], ["N", 0.0, 0.0, 0.3779], ["N", 0.1667, 0.3333, 0.3779], ["N", 0.3333, 0.6667, 0.3779], ["N", 0.3333, 0.1667, 0.3779], ["N", 0.5, 0.5, 0.3779], ["N", 0.6667, 0.8333, 0.3779], ["N", 0.5, 0.0, 0.3779], ["N", 0.6667, 0.3333, 0.3779], ["N", 0.8333, 0.6667, 0.3779], ["N", 0.8333, 0.1667, 0.3779], ["Ga", 0.0, 0.5, 0.3402], ["Ga", 0.1667, 0.8333, 0.3402], ["Ga", 0.0, 0.0, 0.3402], ["Ga", 0.1667, 0.3333, 0.3402], ["Ga", 0.3333, 0.6667, 0.3402], ["Ga", 0.3333, 0.1667, 0.3402], ["Ga", 0.5, 0.5, 0.3402], ["Ga", 0.6667, 0.8333, 0.3402], ["Ga", 0.5, 0.0, 0.3402], ["Ga", 0.6667, 0.3333, 0.3402], ["Ga", 0.8333, 0.6667, 0.3402], ["Ga", 0.8333, 0.1667, 0.3402], ["N", 0.1667, 0.6667, 0.3279], ["N", 0.3333, 1.0, 0.3279], ["N", 0.1667, 0.1667, 0.3279], ["N", 0.3333, 0.5, 0.3279], ["N", 0.5, 0.8333, 0.3279], ["N", 0.5, 0.3333, 0.3279], ["N", 0.6667, 0.6667, 0.3279], ["N", 0.8333, 1.0, 0.3279], ["N", 0.6667, 0.1667, 0.3279], ["N", 0.8333, 0.5, 0.3279], ["N", 0.0, 0.8333, 0.3279], ["N", 1.0, 0.3333, 0.3279], ["H", 0.3333, 1.0, 0.3083], ["H", 0.1667, 0.1667, 0.3083], ["H", 0.3333, 0.5, 0.3083], ["H", 0.5, 0.8333, 0.3083], ["H", 0.6667, 0.6667, 0.3083], ["H", 0.6667, 0.1667, 0.3083], ["H", 0.8333, 0.5, 0.3083], ["H", 0.0, 0.8333, 0.3083], ["H", 1.0, 0.3333, 0.3083], ["Ga", 0.9989, 0.4963, 0.0006], ["Ga", 0.1586, 0.8223, 0.9976], ["Ga", 0.0038, 0.9966, 0.002], ["Ga", 0.1726, 0.3394, 0.9955], ["Ga", 0.3338, 0.6684, 0.9997], ["Ga", 0.3343, 0.1645, 0.9979], ["Ga", 0.5212, 0.5043, 0.0001], ["Ga", 0.6716, 0.8395, 0.9987], ["Ga", 0.5023, 0.0063, 0.9963], ["Ga", 0.6677, 0.3331, 0.0074], ["Ga", 0.8136, 0.6483, 0.0033], ["Ga", 0.8384, 0.169, 0.0009], ["N", 0.1644, 0.6635, 0.013], ["N", 0.3276, 0.9936, 0.0103], ["N", 0.1704, 0.1697, 0.0112], ["N", 0.3452, 0.5017, 0.0098], ["N", 0.5037, 0.8396, 0.0104], ["N", 0.4987, 0.3299, 0.0132], ["N", 0.6654, 0.6762, 0.0145], ["N", 0.8369, 0.0014, 0.0131], ["N", 0.6694, 0.1665, 0.0129], ["N", 0.8351, 0.4966, 0.0147], ["N", 0.9914, 0.8203, 0.0116], ["N", 0.0064, 0.3345, 0.0121], ["Ga", 0.1667, 0.667, 0.0499], ["Ga", 0.3326, 0.9987, 0.0485], ["Ga", 0.1679, 0.1687, 0.049], ["Ga", 0.3342, 0.4998, 0.0486], ["Ga", 0.5008, 0.8345, 0.0487], ["Ga", 0.4974, 0.3325, 0.0509], ["Ga", 0.6656, 0.6685, 0.0511], ["Ga", 0.8333, 0.9994, 0.0501], ["Ga", 0.6666, 0.164, 0.0507], ["Ga", 0.8356, 0.5008, 0.0519], ["Ga", 0.0002, 0.832, 0.0498], ["Ga", 0.0019, 0.3335, 0.0496], ["N", 0.0, 0.5, 0.0623], ["N", 0.1667, 0.8333, 0.0623], ["N", 0.0, 0.0, 0.0623], ["N", 0.1667, 0.3333, 0.0623], ["N", 0.3333, 0.6667, 0.0623], ["N", 0.3333, 0.1667, 0.0623], ["N", 0.5, 0.5, 0.0623], ["N", 0.6667, 0.8333, 0.0623], ["N", 0.5, 0.0, 0.0623], ["N", 0.6667, 0.3333, 0.0623], ["N", 0.8333, 0.6667, 0.0623], ["N", 0.8333, 0.1667, 0.0623], ["Ga", 0.0, 0.5, 0.1], ["Ga", 0.1667, 0.8333, 0.1], ["Ga", 0.0, 0.0, 0.1], ["Ga", 0.1667, 0.3333, 0.1], ["Ga", 0.3333, 0.6667, 0.1], ["Ga", 0.3333, 0.1667, 0.1], ["Ga", 0.5, 0.5, 0.1], ["Ga", 0.6667, 0.8333, 0.1], ["Ga", 0.5, 0.0, 0.1], ["Ga", 0.6667, 0.3333, 0.1], ["Ga", 0.8333, 0.6667, 0.1], ["Ga", 0.8333, 0.1667, 0.1], ["N", 0.1667, 0.6667, 0.1124], ["N", 0.3333, 1.0, 0.1124], ["N", 0.1667, 0.1667, 0.1124], ["N", 0.3333, 0.5, 0.1124], ["N", 0.5, 0.8333, 0.1124], ["N", 0.5, 0.3333, 0.1124], ["N", 0.6667, 0.6667, 0.1124], ["N", 0.8333, 1.0, 0.1124], ["N", 0.6667, 0.1667, 0.1124], ["N", 0.8333, 0.5, 0.1124], ["N", 0.0, 0.8333, 0.1124], ["N", 1.0, 0.3333, 0.1124], ["Ga", 0.1667, 0.6667, 0.15], ["Ga", 0.3333, 1.0, 0.15], ["Ga", 0.1667, 0.1667, 0.15], ["Ga", 0.3333, 0.5, 0.15], ["Ga", 0.5, 0.8333, 0.15], ["Ga", 0.5, 0.3333, 0.15], ["Ga", 0.6667, 0.6667, 0.15], ["Ga", 0.8333, 1.0, 0.15], ["Ga", 0.6667, 0.1667, 0.15], ["Ga", 0.8333, 0.5, 0.15], ["Ga", 0.0, 0.8333, 0.15], ["Ga", 1.0, 0.3333, 0.15], ["N", 0.0, 0.5, 0.1624], ["N", 0.1667, 0.8333, 0.1624], ["N", 0.0, 0.0, 0.1624], ["N", 0.1667, 0.3333, 0.1624], ["N", 0.3333, 0.6667, 0.1624], ["N", 0.3333, 0.1667, 0.1624], ["N", 0.5, 0.5, 0.1624], ["N", 0.6667, 0.8333, 0.1624], ["N", 0.5, 0.0, 0.1624], ["N", 0.6667, 0.3333, 0.1624], ["N", 0.8333, 0.6667, 0.1624], ["N", 0.8333, 0.1667, 0.1624], ["Ga", 0.0, 0.5, 0.2001], ["Ga", 0.1667, 0.8333, 0.2001], ["Ga", 0.0, 0.0, 0.2001], ["Ga", 0.1667, 0.3333, 0.2001], ["Ga", 0.3333, 0.6667, 0.2001], ["Ga", 0.3333, 0.1667, 0.2001], ["Ga", 0.5, 0.5, 0.2001], ["Ga", 0.6667, 0.8333, 0.2001], ["Ga", 0.5, 0.0, 0.2001], ["Ga", 0.6667, 0.3333, 0.2001], ["Ga", 0.8333, 0.6667, 0.2001], ["Ga", 0.8333, 0.1667, 0.2001], ["N", 0.1667, 0.6667, 0.2124], ["N", 0.3333, 1.0, 0.2124], ["N", 0.1667, 0.1667, 0.2124], ["N", 0.3333, 0.5, 0.2124], ["N", 0.5, 0.8333, 0.2124], ["N", 0.5, 0.3333, 0.2124], ["N", 0.6667, 0.6667, 0.2124], ["N", 0.8333, 1.0, 0.2124], ["N", 0.6667, 0.1667, 0.2124], ["N", 0.8333, 0.5, 0.2124], ["N", 0.0, 0.8333, 0.2124], ["N", 1.0, 0.3333, 0.2124], ["H", 0.3333, 1.0, 0.232], ["H", 0.1667, 0.1667, 0.232], ["H", 0.3333, 0.5, 0.232], ["H", 0.5, 0.8333, 0.232], ["H", 0.6667, 0.6667, 0.232], ["H", 0.6667, 0.1667, 0.232], ["H", 0.8333, 0.5, 0.232], ["H", 0.0, 0.8333, 0.232], ["H", 1.0, 0.3333, 0.232], ["O", 0.6497, 0.3137, 0.7674], ["Sr", 0.6872, 0.8536, 0.7291], ["Al", 0.2277, 0.9505, 0.8317], ["Al", 0.6943, 0.9462, 0.8383], ["O", 0.91, 0.0607, 0.9236], ["O", 0.4264, 0.7416, 0.7231], ["O", 0.5343, 0.7881, 0.8299], ["O", 0.1228, 0.7858, 0.9617], ["Sr", 0.0255, 0.3405, 0.6056], ["Al", 0.6202, 0.5818, 0.8914], ["O", 0.6487, 0.718, 0.6888], ["O", 0.5315, 0.431, 0.7334], ["O", 0.4845, 0.6211, 0.8841], ["O", 0.2634, 0.3074, 0.6204], ["Sr", 0.9953, 0.5724, 0.7897], ["Sr", 0.9622, 0.9559, 0.8868], ["O", 0.5299, 0.0624, 0.9631], ["O", 0.8523, 0.1528, 0.6428], ["Sr", 0.2579, 0.9726, 0.7709], ["O", 0.5622, 0.7163, 0.7757], ["Sr", 0.4561, 0.5526, 0.8398], ["O", 0.2302, 0.5902, 0.8208], ["Sr", 0.403, 0.2079, 0.881], ["O", 0.6224, 0.2594, 0.8529], ["O", 0.7124, 0.853, 0.9631], ["O", 0.998, 0.9741, 0.576], ["Sr", 0.676, 0.0243, 0.6034], ["O", 0.0378, 0.988, 0.7671], ["O", 0.847, 0.4986, 0.8298], ["O", 0.1741, 0.316, 0.5733], ["O", 0.0029, 0.3065, 0.8212], ["O", 0.9191, 0.4666, 0.6337], ["O", 0.2664, 0.3419, 0.8161], ["Sr", 0.099, 0.5855, 0.7192], ["O", 0.421, 0.8741, 0.7925], ["Sr", 0.7007, 0.2108, 0.7236], ["O", 0.4735, 0.4663, 0.5766], ["Sr", 0.2005, 0.7679, 0.5875], ["Sr", 0.49, 0.6516, 0.6039], ["O", 0.3388, 0.1077, 0.8144], ["Al", 0.1352, 0.6336, 0.9523], ["O", 0.6878, 0.8343, 0.5773], ["Sr", 0.3973, 0.6367, 0.682], ["O", 0.2204, 0.7322, 0.6812], ["Sr", 0.6567, 0.5566, 0.775], ["O", 0.975, 0.4988, 0.9656], ["Al", 0.9517, 0.8039, 0.7604], ["O", 0.8636, 0.1202, 0.7197], ["Al", 0.492, 0.278, 0.7507], ["O", 0.5386, 0.1526, 0.6208], ["O", 0.8436, 0.1871, 0.5767], ["O", 0.0003, 0.9842, 0.9665], ["Al", 0.5595, 0.8379, 0.796], ["O", 0.5437, 0.3961, 0.8162], ["O", 0.8335, 0.9238, 0.8449], ["Al", 0.8678, 0.0137, 0.9558], ["Al", 0.6736, 0.4249, 0.8403], ["Al", 0.842, 0.8342, 0.5889], ["O", 0.3589, 0.2687, 0.7714], ["Al", 0.1616, 0.4171, 0.8062], ["Sr", 0.0268, 0.6801, 0.6544], ["Sr", 0.6454, 0.0113, 0.9298], ["O", 0.6597, 0.5471, 0.8592], ["O", 0.1561, 0.8026, 0.8095], ["O", 0.8797, 0.7104, 0.7897], ["O", 0.1735, 0.358, 0.9605], ["O", 0.6557, 0.0304, 0.8625], ["Al", 0.6748, 0.1829, 0.8781], ["Sr", 0.4393, 0.8141, 0.876], ["Sr", 0.7409, 0.9026, 0.6576], ["O", 0.3401, 0.674, 0.5765], ["O", 0.0147, 0.528, 0.5765], ["Sr", 0.3234, 0.9543, 0.934], ["O", 0.8621, 0.424, 0.6982], ["Sr", 0.3746, 0.5989, 0.9293], ["O", 0.3359, 0.1704, 0.5785], ["Sr", 0.8622, 0.7314, 0.9456], ["O", 0.0766, 0.7498, 0.7507], ["Sr", 0.3742, 0.9168, 0.7116], ["O", 0.2976, 0.6736, 0.966], ["O", 0.5634, 0.0732, 0.6849], ["O", 0.8538, 0.8506, 0.6223], ["O", 0.5522, 0.1413, 0.9037], ["O", 0.4355, 0.8294, 0.919], ["O", 0.362, 0.1901, 0.9634], ["Sr", 0.1185, 0.0434, 0.6169], ["Sr", 0.5817, 0.312, 0.9428], ["Sr", 0.7183, 0.2638, 0.6547], ["O", 0.7104, 0.0041, 0.8049], ["Sr", 0.8915, 0.7423, 0.835], ["O", 0.2081, 0.0516, 0.9048], ["Al", 0.3176, 0.3232, 0.5887], ["O", 0.1445, 0.4297, 0.7728], ["O", 0.1383, 0.5743, 0.9212], ["Sr", 0.6009, 0.1565, 0.8063], ["Sr", 0.3675, 0.5336, 0.7471], ["O", 0.8353, 0.6846, 0.5755], ["O", 0.6279, 0.2976, 0.5736], ["Sr", 0.9979, 0.082, 0.8135], ["O", 0.5268, 0.4217, 0.9089], ["Al", 0.3008, 0.7748, 0.8175], ["Sr", 0.9833, 0.43, 0.8564], ["Sr", 0.9831, 0.2809, 0.6838], ["Sr", 0.9713, 0.3329, 0.9322], ["O", 0.463, 0.9975, 0.5757], ["Al", 0.3727, 0.2761, 0.8048], ["O", 0.8431, 0.2876, 0.8901], ["O", 0.1788, 0.8655, 0.6264], ["Sr", 0.0757, 0.2102, 0.7447], ["O", 0.1839, 0.4166, 0.711], ["O", 0.3282, 0.8832, 0.8453], ["O", 0.8088, 0.7306, 0.7393], ["O", 0.678, 0.5342, 0.9747], ["O", 0.8398, 0.1497, 0.966], ["O", 0.7828, 0.7152, 0.9036], ["Al", 0.4886, 0.1575, 0.5891], ["Sr", 0.8033, 0.4821, 0.5969], ["Sr", 0.1768, 0.17, 0.9394], ["Sr", 0.4009, 0.9382, 0.6483], ["Sr", 0.7209, 0.5646, 0.7064], ["O", 0.0978, 0.9685, 0.8456], ["O", 0.4349, 0.1113, 0.7383], ["O", 0.5159, 0.8102, 0.6379]]}, "structure_after_r2scan": {"lattice_angstrom": [[9.567, 5.524, 0.0], [-9.567, 5.524, 0.0], [0.0, 0.0, 51.93]], "sites_fractional": [["Ga", 0.0004, 0.4996, 0.5422], ["Ga", 0.1634, 0.8336, 0.53], ["Ga", 0.0009, 0.0026, 0.5412], ["Ga", 0.1653, 0.3336, 0.5395], ["Ga", 0.3377, 0.6648, 0.5419], ["Ga", 0.3308, 0.1672, 0.5406], ["Ga", 0.4965, 0.4955, 0.5415], ["Ga", 0.6689, 0.8343, 0.5413], ["Ga", 0.4984, 0.9982, 0.5407], ["Ga", 0.6607, 0.3262, 0.5395], ["Ga", 0.8298, 0.6647, 0.5403], ["Ga", 0.8359, 0.1705, 0.5424], ["N", 0.1692, 0.6674, 0.528], ["N", 0.3327, 0.0024, 0.5275], ["N", 0.1659, 0.1641, 0.5278], ["N", 0.334, 0.5003, 0.5277], ["N", 0.502, 0.8341, 0.5287], ["N", 0.4959, 0.3307, 0.5275], ["N", 0.6626, 0.664, 0.5285], ["N", 0.8347, 0.0017, 0.5286], ["N", 0.6653, 0.1623, 0.5278], ["N", 0.8309, 0.4976, 0.5289], ["N", 0.9952, 0.8323, 0.527], ["N", 0.0003, 0.3363, 0.5279], ["Ga", 0.1671, 0.6627, 0.4898], ["Ga", 0.337, 0.0041, 0.4893], ["Ga", 0.1665, 0.1663, 0.4905], ["Ga", 0.3339, 0.5, 0.4906], ["Ga", 0.5008, 0.8334, 0.491], ["Ga", 0.4997, 0.3339, 0.4904], ["Ga", 0.665, 0.666, 0.4909], ["Ga", 0.8331, 0.0008, 0.4911], ["Ga", 0.6676, 0.1662, 0.4907], ["Ga", 0.8331, 0.4994, 0.491], ["Ga", 0.9958, 0.8335, 0.4892], ["Ga", 0.9995, 0.3331, 0.4908], ["N", 0.0, 0.5, 0.478], ["N", 0.1667, 0.8333, 0.478], ["N", 0.0, 0.0, 0.478], ["N", 0.1667, 0.3333, 0.478], ["N", 0.3333, 0.6667, 0.478], ["N", 0.3333, 0.1667, 0.478], ["N", 0.5, 0.5, 0.478], ["N", 0.6667, 0.8333, 0.478], ["N", 0.5, 0.0, 0.478], ["N", 0.6667, 0.3333, 0.478], ["N", 0.8333, 0.6667, 0.478], ["N", 0.8333, 0.1667, 0.478], ["Ga", 0.0, 0.5, 0.4403], ["Ga", 0.1667, 0.8333, 0.4403], ["Ga", 0.0, 0.0, 0.4403], ["Ga", 0.1667, 0.3333, 0.4403], ["Ga", 0.3333, 0.6667, 0.4403], ["Ga", 0.3333, 0.1667, 0.4403], ["Ga", 0.5, 0.5, 0.4403], ["Ga", 0.6667, 0.8333, 0.4403], ["Ga", 0.5, 0.0, 0.4403], ["Ga", 0.6667, 0.3333, 0.4403], ["Ga", 0.8333, 0.6667, 0.4403], ["Ga", 0.8333, 0.1667, 0.4403], ["N", 0.1667, 0.6667, 0.4279], ["N", 0.3333, 1.0, 0.4279], ["N", 0.1667, 0.1667, 0.4279], ["N", 0.3333, 0.5, 0.4279], ["N", 0.5, 0.8333, 0.4279], ["N", 0.5, 0.3333, 0.4279], ["N", 0.6667, 0.6667, 0.4279], ["N", 0.8333, 1.0, 0.4279], ["N", 0.6667, 0.1667, 0.4279], ["N", 0.8333, 0.5, 0.4279], ["N", 0.0, 0.8333, 0.4279], ["N", 1.0, 0.3333, 0.4279], ["Ga", 0.1667, 0.6667, 0.3903], ["Ga", 0.3333, 1.0, 0.3903], ["Ga", 0.1667, 0.1667, 0.3903], ["Ga", 0.3333, 0.5, 0.3903], ["Ga", 0.5, 0.8333, 0.3903], ["Ga", 0.5, 0.3333, 0.3903], ["Ga", 0.6667, 0.6667, 0.3903], ["Ga", 0.8333, 1.0, 0.3903], ["Ga", 0.6667, 0.1667, 0.3903], ["Ga", 0.8333, 0.5, 0.3903], ["Ga", 0.0, 0.8333, 0.3903], ["Ga", 1.0, 0.3333, 0.3903], ["N", 0.0, 0.5, 0.3779], ["N", 0.1667, 0.8333, 0.3779], ["N", 0.0, 0.0, 0.3779], ["N", 0.1667, 0.3333, 0.3779], ["N", 0.3333, 0.6667, 0.3779], ["N", 0.3333, 0.1667, 0.3779], ["N", 0.5, 0.5, 0.3779], ["N", 0.6667, 0.8333, 0.3779], ["N", 0.5, 0.0, 0.3779], ["N", 0.6667, 0.3333, 0.3779], ["N", 0.8333, 0.6667, 0.3779], ["N", 0.8333, 0.1667, 0.3779], ["Ga", 0.0, 0.5, 0.3402], ["Ga", 0.1667, 0.8333, 0.3402], ["Ga", 0.0, 0.0, 0.3402], ["Ga", 0.1667, 0.3333, 0.3402], ["Ga", 0.3333, 0.6667, 0.3402], ["Ga", 0.3333, 0.1667, 0.3402], ["Ga", 0.5, 0.5, 0.3402], ["Ga", 0.6667, 0.8333, 0.3402], ["Ga", 0.5, 0.0, 0.3402], ["Ga", 0.6667, 0.3333, 0.3402], ["Ga", 0.8333, 0.6667, 0.3402], ["Ga", 0.8333, 0.1667, 0.3402], ["N", 0.1667, 0.6667, 0.3279], ["N", 0.3333, 1.0, 0.3279], ["N", 0.1667, 0.1667, 0.3279], ["N", 0.3333, 0.5, 0.3279], ["N", 0.5, 0.8333, 0.3279], ["N", 0.5, 0.3333, 0.3279], ["N", 0.6667, 0.6667, 0.3279], ["N", 0.8333, 1.0, 0.3279], ["N", 0.6667, 0.1667, 0.3279], ["N", 0.8333, 0.5, 0.3279], ["N", 0.0, 0.8333, 0.3279], ["N", 1.0, 0.3333, 0.3279], ["H", 0.3333, 1.0, 0.3083], ["H", 0.1667, 0.1667, 0.3083], ["H", 0.3333, 0.5, 0.3083], ["H", 0.5, 0.8333, 0.3083], ["H", 0.6667, 0.6667, 0.3083], ["H", 0.6667, 0.1667, 0.3083], ["H", 0.8333, 0.5, 0.3083], ["H", 0.0, 0.8333, 0.3083], ["H", 1.0, 0.3333, 0.3083], ["Ga", 0.9997, 0.4986, 0.0004], ["Ga", 0.1596, 0.8241, 0.9977], ["Ga", 0.0031, 0.9977, 0.0017], ["Ga", 0.1715, 0.3405, 0.9959], ["Ga", 0.3336, 0.6695, 1.0], ["Ga", 0.3337, 0.1661, 0.9977], ["Ga", 0.5196, 0.5055, 0.0005], ["Ga", 0.671, 0.8399, 0.9989], ["Ga", 0.5033, 0.009, 0.9964], ["Ga", 0.6679, 0.3332, 0.0065], ["Ga", 0.8134, 0.6489, 0.0028], ["Ga", 0.8379, 0.1697, 0.0011], ["N", 0.1648, 0.6653, 0.0131], ["N", 0.328, 0.9956, 0.0103], ["N", 0.1696, 0.1704, 0.0112], ["N", 0.3443, 0.5027, 0.0102], ["N", 0.5035, 0.8407, 0.0105], ["N", 0.4995, 0.3313, 0.0129], ["N", 0.6656, 0.6765, 0.0146], ["N", 0.8368, 0.0018, 0.0131], ["N", 0.6697, 0.1674, 0.0132], ["N", 0.8349, 0.4972, 0.0145], ["N", 0.9916, 0.8215, 0.0113], ["N", 0.0058, 0.3362, 0.0122], ["Ga", 0.1665, 0.6672, 0.0499], ["Ga", 0.3325, 0.9989, 0.0485], ["Ga", 0.1677, 0.1687, 0.049], ["Ga", 0.3341, 0.4999, 0.0487], ["Ga", 0.5009, 0.8349, 0.0487], ["Ga", 0.4976, 0.3325, 0.0507], ["Ga", 0.6659, 0.6687, 0.0512], ["Ga", 0.8333, 0.9995, 0.0501], ["Ga", 0.6667, 0.1645, 0.0506], ["Ga", 0.8354, 0.5006, 0.0516], ["Ga", 1.0, 0.8319, 0.0495], ["Ga", 0.0017, 0.3339, 0.0495], ["N", 0.0, 0.5, 0.0623], ["N", 0.1667, 0.8333, 0.0623], ["N", 0.0, 0.0, 0.0623], ["N", 0.1667, 0.3333, 0.0623], ["N", 0.3333, 0.6667, 0.0623], ["N", 0.3333, 0.1667, 0.0623], ["N", 0.5, 0.5, 0.0623], ["N", 0.6667, 0.8333, 0.0623], ["N", 0.5, 0.0, 0.0623], ["N", 0.6667, 0.3333, 0.0623], ["N", 0.8333, 0.6667, 0.0623], ["N", 0.8333, 0.1667, 0.0623], ["Ga", 0.0, 0.5, 0.1], ["Ga", 0.1667, 0.8333, 0.1], ["Ga", 0.0, 0.0, 0.1], ["Ga", 0.1667, 0.3333, 0.1], ["Ga", 0.3333, 0.6667, 0.1], ["Ga", 0.3333, 0.1667, 0.1], ["Ga", 0.5, 0.5, 0.1], ["Ga", 0.6667, 0.8333, 0.1], ["Ga", 0.5, 0.0, 0.1], ["Ga", 0.6667, 0.3333, 0.1], ["Ga", 0.8333, 0.6667, 0.1], ["Ga", 0.8333, 0.1667, 0.1], ["N", 0.1667, 0.6667, 0.1124], ["N", 0.3333, 1.0, 0.1124], ["N", 0.1667, 0.1667, 0.1124], ["N", 0.3333, 0.5, 0.1124], ["N", 0.5, 0.8333, 0.1124], ["N", 0.5, 0.3333, 0.1124], ["N", 0.6667, 0.6667, 0.1124], ["N", 0.8333, 1.0, 0.1124], ["N", 0.6667, 0.1667, 0.1124], ["N", 0.8333, 0.5, 0.1124], ["N", 0.0, 0.8333, 0.1124], ["N", 1.0, 0.3333, 0.1124], ["Ga", 0.1667, 0.6667, 0.15], ["Ga", 0.3333, 1.0, 0.15], ["Ga", 0.1667, 0.1667, 0.15], ["Ga", 0.3333, 0.5, 0.15], ["Ga", 0.5, 0.8333, 0.15], ["Ga", 0.5, 0.3333, 0.15], ["Ga", 0.6667, 0.6667, 0.15], ["Ga", 0.8333, 1.0, 0.15], ["Ga", 0.6667, 0.1667, 0.15], ["Ga", 0.8333, 0.5, 0.15], ["Ga", 0.0, 0.8333, 0.15], ["Ga", 1.0, 0.3333, 0.15], ["N", 0.0, 0.5, 0.1624], ["N", 0.1667, 0.8333, 0.1624], ["N", 0.0, 0.0, 0.1624], ["N", 0.1667, 0.3333, 0.1624], ["N", 0.3333, 0.6667, 0.1624], ["N", 0.3333, 0.1667, 0.1624], ["N", 0.5, 0.5, 0.1624], ["N", 0.6667, 0.8333, 0.1624], ["N", 0.5, 0.0, 0.1624], ["N", 0.6667, 0.3333, 0.1624], ["N", 0.8333, 0.6667, 0.1624], ["N", 0.8333, 0.1667, 0.1624], ["Ga", 0.0, 0.5, 0.2001], ["Ga", 0.1667, 0.8333, 0.2001], ["Ga", 0.0, 0.0, 0.2001], ["Ga", 0.1667, 0.3333, 0.2001], ["Ga", 0.3333, 0.6667, 0.2001], ["Ga", 0.3333, 0.1667, 0.2001], ["Ga", 0.5, 0.5, 0.2001], ["Ga", 0.6667, 0.8333, 0.2001], ["Ga", 0.5, 0.0, 0.2001], ["Ga", 0.6667, 0.3333, 0.2001], ["Ga", 0.8333, 0.6667, 0.2001], ["Ga", 0.8333, 0.1667, 0.2001], ["N", 0.1667, 0.6667, 0.2124], ["N", 0.3333, 1.0, 0.2124], ["N", 0.1667, 0.1667, 0.2124], ["N", 0.3333, 0.5, 0.2124], ["N", 0.5, 0.8333, 0.2124], ["N", 0.5, 0.3333, 0.2124], ["N", 0.6667, 0.6667, 0.2124], ["N", 0.8333, 1.0, 0.2124], ["N", 0.6667, 0.1667, 0.2124], ["N", 0.8333, 0.5, 0.2124], ["N", 0.0, 0.8333, 0.2124], ["N", 1.0, 0.3333, 0.2124], ["H", 0.3333, 1.0, 0.232], ["H", 0.1667, 0.1667, 0.232], ["H", 0.3333, 0.5, 0.232], ["H", 0.5, 0.8333, 0.232], ["H", 0.6667, 0.6667, 0.232], ["H", 0.6667, 0.1667, 0.232], ["H", 0.8333, 0.5, 0.232], ["H", 0.0, 0.8333, 0.232], ["H", 1.0, 0.3333, 0.232], ["O", 0.6332, 0.3176, 0.7661], ["Sr", 0.6991, 0.8781, 0.7277], ["Al", 0.2123, 0.9675, 0.8327], ["Al", 0.6645, 0.9478, 0.8428], ["O", 0.9037, 0.0647, 0.9236], ["O", 0.4417, 0.7592, 0.7271], ["O", 0.4901, 0.8087, 0.8331], ["O", 0.128, 0.7908, 0.9617], ["Sr", 0.0232, 0.3377, 0.6063], ["Al", 0.6095, 0.5878, 0.8913], ["O", 0.6506, 0.733, 0.6892], ["O", 0.5195, 0.4452, 0.7338], ["O", 0.4836, 0.6383, 0.8832], ["O", 0.2666, 0.3049, 0.6207], ["Sr", 0.0037, 0.5952, 0.792], ["Sr", 0.9439, 0.9561, 0.887], ["O", 0.5322, 0.0735, 0.9637], ["O", 0.8581, 0.1584, 0.6441], ["Sr", 0.2456, 0.9868, 0.7721], ["O", 0.5412, 0.7048, 0.7863], ["Sr", 0.4738, 0.5849, 0.8373], ["O", 0.2099, 0.6053, 0.8236], ["Sr", 0.387, 0.2114, 0.8802], ["O", 0.6148, 0.2619, 0.8536], ["O", 0.7093, 0.8523, 0.9633], ["O", 0.9983, 0.9745, 0.576], ["Sr", 0.6707, 0.0231, 0.603], ["O", 0.0219, 0.9985, 0.7681], ["O", 0.8406, 0.5025, 0.8305], ["O", 0.1749, 0.3175, 0.5737], ["O", 0.0037, 0.309, 0.8249], ["O", 0.9225, 0.468, 0.6344], ["O", 0.2789, 0.3779, 0.8171], ["Sr", 0.0883, 0.5929, 0.7219], ["O", 0.4082, 0.8901, 0.7931], ["Sr", 0.6965, 0.2272, 0.7243], ["O", 0.4735, 0.4678, 0.5768], ["Sr", 0.2029, 0.7663, 0.5887], ["Sr", 0.4917, 0.6529, 0.6045], ["O", 0.3248, 0.124, 0.8155], ["Al", 0.1405, 0.6392, 0.9518], ["O", 0.688, 0.835, 0.5772], ["Sr", 0.3931, 0.6385, 0.6874], ["O", 0.226, 0.7372, 0.684], ["Sr", 0.6525, 0.5609, 0.7763], ["O", 0.9793, 0.5056, 0.9654], ["Al", 0.9414, 0.8144, 0.762], ["O", 0.8657, 0.1427, 0.7219], ["Al", 0.4757, 0.2887, 0.7502], ["O", 0.5392, 0.1543, 0.621], ["O", 0.8444, 0.1878, 0.5768], ["O", 0.9968, 0.9867, 0.9662], ["Al", 0.5412, 0.8491, 0.7991], ["O", 0.5426, 0.3998, 0.8162], ["O", 0.791, 0.9017, 0.8462], ["Al", 0.8618, 0.0139, 0.9556], ["Al", 0.6674, 0.4281, 0.841], ["Al", 0.8419, 0.8351, 0.5887], ["O", 0.3484, 0.2841, 0.7722], ["Al", 0.1562, 0.4325, 0.8094], ["Sr", 0.0309, 0.6783, 0.6564], ["Sr", 0.6428, 0.0219, 0.9285], ["O", 0.6517, 0.5485, 0.86], ["O", 0.1513, 0.8207, 0.8114], ["O", 0.8728, 0.7225, 0.7913], ["O", 0.1707, 0.36, 0.9612], ["O", 0.6382, 0.0271, 0.8693], ["Al", 0.6603, 0.1892, 0.8802], ["Sr", 0.396, 0.802, 0.8791], ["Sr", 0.7416, 0.9072, 0.6564], ["O", 0.3428, 0.6751, 0.5765], ["O", 0.0158, 0.5287, 0.5767], ["Sr", 0.3232, 0.9705, 0.9349], ["O", 0.8621, 0.4377, 0.6986], ["Sr", 0.3822, 0.6042, 0.9298], ["O", 0.3374, 0.1718, 0.5785], ["Sr", 0.8639, 0.7349, 0.9455], ["O", 0.0676, 0.7626, 0.7521], ["Sr", 0.3774, 0.9255, 0.7138], ["O", 0.2974, 0.6704, 0.9663], ["O", 0.5666, 0.0795, 0.6863], ["O", 0.8539, 0.8508, 0.622], ["O", 0.5371, 0.1547, 0.9052], ["O", 0.4304, 0.8374, 0.9215], ["O", 0.3553, 0.1917, 0.9632], ["Sr", 0.118, 0.0422, 0.6173], ["Sr", 0.5755, 0.3243, 0.9417], ["Sr", 0.7192, 0.2654, 0.6548], ["O", 0.6919, 0.0118, 0.8092], ["Sr", 0.8817, 0.745, 0.8364], ["O", 0.1944, 0.0516, 0.9043], ["Al", 0.3183, 0.3234, 0.5889], ["O", 0.1325, 0.4456, 0.7759], ["O", 0.142, 0.5785, 0.9205], ["Sr", 0.5827, 0.1677, 0.8062], ["Sr", 0.3641, 0.5501, 0.7523], ["O", 0.8348, 0.6849, 0.5755], ["O", 0.6306, 0.3002, 0.574], ["Sr", 0.9598, 0.0729, 0.8145], ["O", 0.506, 0.4304, 0.9094], ["Al", 0.3003, 0.7967, 0.8212], ["Sr", 0.9731, 0.4347, 0.8583], ["Sr", 0.9855, 0.2934, 0.6856], ["Sr", 0.9683, 0.3369, 0.9328], ["O", 0.4644, 0.0005, 0.5756], ["Al", 0.3658, 0.2934, 0.8057], ["O", 0.8282, 0.2943, 0.8926], ["O", 0.1786, 0.8639, 0.6278], ["Sr", 0.0752, 0.2294, 0.7479], ["O", 0.1837, 0.4358, 0.7138], ["O", 0.3168, 0.9106, 0.8482], ["O", 0.7973, 0.7394, 0.7412], ["O", 0.6807, 0.5378, 0.9743], ["O", 0.8381, 0.1513, 0.9663], ["O", 0.7733, 0.7142, 0.9044], ["Al", 0.4901, 0.16, 0.5893], ["Sr", 0.8062, 0.4854, 0.5974], ["Sr", 0.1708, 0.1748, 0.9389], ["Sr", 0.4024, 0.9438, 0.6497], ["Sr", 0.7138, 0.5765, 0.7076], ["O", 0.0766, 0.9823, 0.8453], ["O", 0.4121, 0.122, 0.7375], ["O", 0.5214, 0.826, 0.6358]]}, "definitions": "The barrier for holes is the channel's valence edge less the insulator's, and that for electrons is the insulator's conduction edge less the channel's. By our own rule, the glass's valence edge passes over one filled level for every 20 anions, which in oxides usually puts it 0.2 to 0.7 eV under the highest, and with nitrogen can put it further. Its conduction edge passes over up to as many empty levels that are spread over fewer than ten atoms.", "run_times": ["r²SCAN and HSE06 on the channel's crystal (4 atoms): 11 s on 16 vCPUs (Intel Xeon).", "melt, quench and vibrations of the glass with PET-MAD, 6 runs (114 atoms): 2,126 to 2,203 s each on 4 vCPUs (AMD EPYC).", "r²SCAN relaxation of the glass in the DFT code, 6 runs (114 atoms): 162 to 556 s each on 16 vCPUs (AMD EPYC, Intel Xeon).", "levels of the glass in the DFT code, once with HSE06 and twice with dielectric-dependent PBE0, 6 runs (114 atoms): 250 to 429 s each on 16 vCPUs (AMD EPYC).", "melt and quench of the insulator on the channel with PET-MAD, 10 runs (291 atoms): 1,224 to 3,970 s each on 16 vCPUs (AMD EPYC).", "r²SCAN relaxation of the stack in the DFT code, 10 runs (381 atoms): 335 to 844 s each on 16 vCPUs (AMD EPYC, Intel Xeon)."]}